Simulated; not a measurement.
{"step": "Al(C2H5)F2* → AlF2* + C2H5*", "face": "RuAl(110)", "about": "Part of a network of reactions for the thermal atomic layer deposition of RuAl on itself. The slab was cut from the crystal at rev-vdW-DF2's lattice (a = 2.993 Å), and is 6.3 Å thick, with its lowest 50% of atoms held and Al and Ru outermost. In rev-vdW-DF2 its surface energy is 42% above that of the lowest face that was tried, (100), at chemical potentials midway between those of the film's equilibria with its two neighbouring solids. In rev-vdW-DF2's tests of this slab with Cl, CO and an adatom, a finer k-mesh than the energies' moved an energy of adsorption by up to 0.007 eV (0.4%), a wider cell (where the site was the same) by 0.01 eV (0.6%), and more held layers by 0.05 eV (2.7%), where the percentages are of those energies' mean size. The clean slab has no moment in rev-vdW-DF2, but r²SCAN+rVV10 has a magnetic state that is 1 meV an atom lower, which isn't used.", "method": "Plane-wave PAW DFT in our DFT code. rev-vdW-DF2 made the structures and vibrations, from starts that learned potentials proposed, and r²SCAN+rVV10, optB88-vdW and RPBE are single points on those structures. optB88-vdW is close kin to rev-vdW-DF2, so their agreement shows little, and RPBE has no dispersion, so it binds large fragments too weakly. A star marks what is adsorbed. Each fragment is alone in its cell on a clean face, where a film that grows is crowded and rough. Energies are electronic, with no zero-point energy unless they say so. The slab is Al32Ru32, with its lowest 32 atoms held, in a cell of 1.01 nm² by 25 Å, with a dipole correction. Its k-mesh is 2×2 shifted for structures and 3×3 for energies, which are extrapolated from a Gaussian smearing of 0.2 eV. Each energy had a search for lower electronic states. rev-vdW-DF2's also tested for a magnet, and the other methods have spin only where it found one. Wavenumbers are with the slab held still, so by the reduced mass the stretch of a bond to one of its atoms is too low, by up to about half where that atom is much the lighter. Reactants and products are each at their lowest found, and apart, from runs that aren't among those timed here. Free molecules and solids were relaxed in rev-vdW-DF2 too, in cells and meshes of their own, and each method has one cutoff for them and the slab. Atoms count as bonded within 1.22 times the sum of their covalent radii plus 0.1 Å, and hollows of different stacking aren't told apart.", "search": "The learned potential PET-MAD began 18 scans and 40 guesses with the bonds half made, and refined the lowest, which it also tried at 24 other places. Another learned potential climbed from 32 copies of the lowest tops. DFT tried 2 of the lowest paths, and a lower one may exist. Moves between sites and conformers are taken to be faster than the step. One calculator jumped between all these structures, which is the likely cause of any warning on its trajectory's energy.", "known_errors": ["Against 15 barriers of small molecules on Ru, Rh, Ir and NiAl, derived from measurements (three are those of functionals that match molecular beams, one of them RPBE), the mean absolute error was 0.41 eV (46% of the mean size) in rev-vdW-DF2, 0.50 (55%) in r²SCAN+rVV10, 0.35 (39%) in optB88-vdW and 0.16 (18%) in RPBE. On average rev-vdW-DF2 put the 7 from the gas 0.56 eV (77%) too low, the 5 splittings on the surface 0.29 eV (31%) too low and the 3 recombinations 0.28 eV (22%) too high. In rev-vdW-DF2, 29 differences between them of over 0.2 eV (0.87 on average) were 58% off, and 86% had the right sign. So rev-vdW-DF2 missed our pass mark (0.2 eV and 25%, with differences under 50% off and 85% right in sign). RPBE met it. Trends between faces are barely tested. No measured case had a halogen, a precursor or a large ligand, or was on Mo or a silicide.", "In all 26 whole reactions that were checked against tabulated enthalpies (of metal halides, carbonyls and RuO₄), all four methods put the way from the gaseous precursor to the film too far uphill, by a mean 1.6 to 1.9 eV a molecule (47% to 57% of the mean size). Their spread doesn't show this error, and how it's shared among the steps is unknown.", "A random 162 steps were searched again on PET-MAD alone, about three times as hard and from another seed. In rev-vdW-DF2 its top was over 0.1 eV lower (about 14% of a typical barrier) in 24, and that much higher in 11. Only 10 of the lower ones were converged saddles that lead to the products, and those were at most 0.5 eV lower.", "As a test of the program alone, VASP made r²SCAN+rVV10 single points on the same structures for 1099 steps of smaller fragments without spin. Its barriers differed from our DFT code's by a mean 0.004 eV (0.6% of their mean size), and by at most 0.03."], "outcome": "The top is a saddle that was converged on DFT's forces, with a negative curvature along its mode. DFT relaxations from its two sides gave the structures before and after it. Those could stop at 0.05 eV/Å, so either may be a shelf and no true minimum.", "top_above_the_reactants_eV": {"rev-vdW-DF2": 0.05, "r²SCAN+rVV10": 0.09, "optB88-vdW": 0.03, "RPBE": 0.0, "range": "0.09 eV, of values near zero (0.06 eV without RPBE)"}, "top_above_the_free_molecule_eV": {"rev-vdW-DF2": -1.79, "r²SCAN+rVV10": -2.1, "optB88-vdW": -1.76, "RPBE": -0.69, "range": "1.41 eV, 89% of their mean size (0.34 eV without RPBE)", "signs": "agree"}, "reaction_energy_eV": {"rev-vdW-DF2": -0.22, "r²SCAN+rVV10": -0.24, "optB88-vdW": -0.1, "RPBE": -0.16, "range": "0.14 eV, 78% of their mean size (0.14 eV without RPBE)", "signs": "agree"}, "rates": {"about": "By transition-state theory, at kT/h over the highest in free energy of the top and the two sides, with no tunnelling, diffusion or count of equivalent paths. Where two fragments meet, a constant is per site, and is to be multiplied by both coverages. The adsorbate's atoms vibrate harmonically on a rigid slab, with imaginary modes and those under 50 cm⁻¹ raised to that, which understates the entropy of what is loosely bound.", "°C": [200, 300, 400], "forward": {"rev-vdW-DF2_zero_point_change_to_the_top_eV": -0.02, "rev-vdW-DF2_prefactor_over_the_top_at_300_°C_per_s": "5.5e+12", "log10_rate_constant_per_s": {"rev-vdW-DF2": [12.4, 12.5, 12.5], "r²SCAN+rVV10": [12.0, 12.1, 12.3], "optB88-vdW": [12.5, 12.6, 12.7], "RPBE": [12.9, 12.9, 12.9], "range": [0.9, 0.8, 0.6], "range_without_RPBE": [0.5, 0.5, 0.4]}}, "backward": {"rev-vdW-DF2_zero_point_change_to_the_top_eV": 0.04, "rev-vdW-DF2_prefactor_over_the_top_at_300_°C_per_s": "5.9e+12", "log10_rate_constant_per_s": {"rev-vdW-DF2": [9.5, 10.1, 10.5], "r²SCAN+rVV10": [8.8, 9.6, 10.1], "optB88-vdW": [10.8, 11.2, 11.5], "RPBE": [10.7, 11.1, 11.3], "range": [2.0, 1.6, 1.4], "range_without_RPBE": [2.0, 1.6, 1.4]}}, "from_the_gas": {"about": "Of an ideal gas that is trapped at every collision, and then either leaves or takes this step, on 15 sites a nm².", "collisions_per_site_and_s_at_10_Pa": [8300.0, 7600.0, 7000.0], "log10_chance_per_collision": {"rev-vdW-DF2": [0.0, 0.0, 0.0], "r²SCAN+rVV10": [0.0, 0.0, 0.0], "optB88-vdW": [0.0, 0.0, 0.0], "RPBE": [0.0, -0.2, -0.7], "range": [0.0, 0.2, 0.7], "range_without_RPBE": [0.0, 0.0, 0.0]}}}, "in_rev-vdW-DF2": {"apart": {"Al(C2H5)F2*": "Al to 2 Al and 2 Ru; C to 1 Ru; H to 1 Ru; F to 1 Al", "AlF2*": "Al to 2 Al and 2 Ru; F to 1 Al", "C2H5*": "C to 1 Al and 2 Ru; H to 1 Ru (×2); C to 1 Ru"}, "along_the_path": {"before": {"eV_against_the_top_on_the_structures_mesh": -0.03, "parting_Al1–C2_Å": 2.17, "bonded": "Al to 2 Al and 2 Ru; C to 1 Ru; F to 1 Al"}, "top": {"eV_against_the_top_on_the_structures_mesh": 0.0, "parting_Al1–C2_Å": 2.38, "bonded": "Al to 2 Al and 2 Ru; C to 1 Ru; F to 1 Al"}, "after": {"eV_against_the_top_on_the_structures_mesh": -0.21, "parting_Al1–C2_Å": 3.1, "bonded": "Al to 2 Al and 2 Ru; C to 2 Ru; H to 1 Ru; F to 1 Al"}}, "at_the_top": {"bonds_to_the_slab_Å": {"Al1–Ru(s)": [2.46, 2.6], "Al1–Al(s)": [2.7, 3.06], "C2–Ru(s)": [2.28], "F9–Al(s)": [2.0]}, "own_bonds_Å": {"Al1–C2": 2.38, "C2–C5": 1.54, "Al1–F9": 1.8, "Al1–F10": 1.67}, "bader_charge_e": 0.0, "bader_charges_e": {"Al1": 2.2, "C2": -0.37, "C5": 0.02, "F9": -0.94, "F10": -0.87}, "work_function_eV": {"clean": 4.91, "with_it": 5.23}, "d_band_centre_of_the_bonded_atoms_when_clean_eV": -0.83, "largest_move_of_a_slab_atom_Å": 0.19, "wavenumbers_cm-1": "110i 79 81 112 126 153 172 182 207 215 243 307 376 521 563 803 880 947 971 1151 1183 1370 1379 1415 1439 2670 2839 2897 2955 3009", "structure_Å": "Al1 0.00 0.00 2.01; C2 1.07 2.11 2.27; H3 1.95 2.78 2.08; H4 1.54 1.38 2.96; C5 0.04 2.94 3.06; H6 -0.89 2.38 3.27; H7 -0.25 3.85 2.51; H8 0.46 3.26 4.02; F9 1.43 -1.09 2.11; F10 -0.80 -0.03 3.48; Al(s) -1.90 1.30 -0.01; Al(s) 1.57 -1.13 0.12; Ru(s) -1.09 -1.17 -0.04; Ru(s) 0.68 1.42 0.13"}}, "notes": ["No barrier was sought between the gas and its adsorbed state."], "run_times": ["a search for a fragment's poses with the learned potential PET-MAD (74 atoms): 541 s on 16 vCPUs (AMD EPYC).", "a search for a step's saddles with the learned potential PET-MAD (74 atoms): 1,011 s on 16 vCPUs (Intel Xeon).", "rev-vdW-DF2 search for a saddle and its ends in our DFT code, with the learned potential PET-MAD choosing the steps (74 atoms): 777 s on 16 vCPUs (Intel Xeon).", "rev-vdW-DF2 relaxation of a slab in our DFT code (64 atoms): 22 s on 16 vCPUs (AMD EPYC).", "rev-vdW-DF2 single point on a slab in our DFT code, with a search for lower electronic states, 3 runs (64 to 74 atoms): 15 to 615 s each on 16 vCPUs (AMD EPYC, Intel Xeon).", "r²SCAN+rVV10 single point on a slab in our DFT code, with a search for lower electronic states, 2 runs (64 to 74 atoms): 202 to 210 s each on 16 vCPUs (Intel Xeon).", "optB88-vdW single point on a slab in our DFT code, with a search for lower electronic states, 2 runs (64 to 74 atoms): 29 to 93 s each on 16 vCPUs (AMD EPYC, Intel Xeon).", "RPBE single point on a slab in our DFT code, with a search for lower electronic states, 2 runs (64 to 74 atoms): 24 to 25 s each on 16 vCPUs (AMD EPYC).", "searches for saddles and their ends with a learned potential, and not DFT (74 atoms): 35 s on one shared H100.", "rev-vdW-DF2 force constants of an adsorbate by finite differences in our DFT code, 2 runs (74 atoms): 545 to 1,626 s each on 16 vCPUs (AMD EPYC, Intel Xeon)."]}